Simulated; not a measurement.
{"formula": "Ba2Sr2BiSbO", "space_group": "I4mm", "property": "Pockels effect", "method": {"name": "r²SCAN perturbation theory for χ⁽²⁾, the Raman tensors and the Born charges, and r²SCAN+rVV10 finite displacements for the vibrations at Γ, in a clamped cell at 0 K and at low optical frequency", "program": "The DFT code, with our own scripts for combining those by Veithen, Gonze and Ghosez's formula", "known_error": "In our tests on three crystals whose gaps in r²SCAN are under 1.5 eV, CdSe's r was 0.9 times the measured one, GaAs's 1.4 times, and CuCl's had the wrong sign."}, "notes": ["r is in Voigt's notation, with x, y and z along a, b and c. Symmetry gives the entries that aren't listed, and all change sign in the inverted crystal.", "Each largest value is over all polarisations of the light and directions of the field. The field's sense, which isn't given, is the one that makes r positive, and its parts' signs follow that.", "A field E changes the refractive index n by −n³rE/2.", "If spin–orbit coupling, which this response leaves out, makes the real gap narrower than r²SCAN's is without it, the electrons' response is probably larger, and if it closes or inverts the gap these values don't hold.", "Where a cation has a lone pair, as Pb, Bi and Sn can, r²SCAN can greatly overstate the polar distortion, as it did in PbTiO₃ and Sn₂P₂S₆.", "The tests that give the known error had no compound of Bi.", "The remaining notes are on the crystal's structure and ground state.", "The ground state's two gaps alone don't show whether spin–orbit coupling has inverted the bands.", "Without spin–orbit coupling, the gap in r²SCAN+rVV10 of a compound of Pb, Bi or Po can be far wider than the real one, as it is in PbTe and Bi₂Te₃.", "With spin–orbit coupling a gap in r²SCAN+rVV10 is usually too narrow, unless the bands are inverted, so it needn't be nearer the real one than the gap without."], "values": {"largest_r_pm_per_V": 3.55, "largest_n3r_pm_per_V": 87.3, "largest_n3r_over_the_permittivity_along_the_field_pm_per_V": 2.95, "of_the_largest_r": {"light_polarised": "at θ = 90° from z, at any φ", "field": "along c", "electrons_part_pm_per_V": -0.03, "ions_part_pm_per_V": 3.57, "clamped_permittivity_along_the_field": 29.6, "vibrations_that_give_most": [{"frequency_cm-1": 58, "part_pm_per_V": 3.09, "kinetic_energy": "62% on Ba, 16% on O and 16% on Bi"}, {"frequency_cm-1": 222, "part_pm_per_V": 0.62, "kinetic_energy": "68% on O and 25% on Sr"}]}, "r_pm_per_V": {"r13": 3.55, "r33": -1.63, "r51": 0.47}, "electrons_parts_pm_per_V": {"r13": -0.03, "r33": -0.77, "r51": -0.03}, "ions_parts_pm_per_V": {"r13": 3.57, "r33": -0.86, "r51": 0.5}, "refractive_indices_for_light_polarised": {"across c": 2.908, "along c": 2.686}}, "structure": {"cell": {"a": 5.078, "c": 18.033}, "sites": [["Ba", "2a", 0, 0, 0], ["Ba", "2a", 0, 0, 0.3345], ["Sr", "4b", 0, 0.5, 0.1631], ["Bi", "2a", 0, 0, 0.798], ["Sb", "2a", 0, 0, 0.5322], ["O", "2a", 0, 0, 0.1591]], "relaxed_in": "r²SCAN+rVV10", "starting_structure": "a calculated one from the Open Quantum Materials Database"}, "ground_state": {"method": "r²SCAN+rVV10", "program": "dft", "energy_above_hull_meV_per_atom": 0, "magnetic_order": "none"}, "notes_on_the_results": {"notes": ["The electrons' response keeps r²SCAN's own gap, which is about 0.8 eV on its k-mesh, though a mesh can miss the band edges. The cell is clamped, as above its acoustic resonances, so the part that a piezoelectric strain adds is left out.", "The product n³r is largest for about the same light and field as r.", "The ratio of n³r to the clamped permittivity along the field is largest for about the same light and field as r."]}, "run_times": {"this_property": ["r²SCAN DFPT Raman tensors and χ⁽²⁾ with their ground state (7 atoms, 5×5×5 k-mesh, 12×12×12 k-mesh for the density and further k-points of its own for the field's response): 5.7 min on 16 vCPUs (AMD EPYC).", "r²SCAN+rVV10 finite-difference Γ-point phonons with their ground state (7 atoms, 243 k-points): 63 s on 16 vCPUs (AMD EPYC).", "r²SCAN DFPT permittivity and Born charges with their ground state (7 atoms, 243 k-points, further k-points of its own for the field's response): 2.0 min on 16 vCPUs (AMD EPYC).", "Together these used 2.3 vCPU-hours."]}}